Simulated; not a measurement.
{"formula": "RbMgCrF6", "space_group": "Imma", "property": "band gap", "method": {"name": "HSE06, without phonons or spin–orbit coupling", "program": "dft", "known_error": "In our tests on 44 magnetic insulators of 3d metals, HSE06 missed the measured gap, mostly an edge of absorption, by 0.7 eV on average, and was usually too wide."}, "notes": ["The least direct gap is taken within one spin.", "Excitations within a partly filled d shell can absorb light far below this gap.", "Coordinates of k are in the reciprocal axes of the conventional cell.", "The remaining notes are on the crystal's structure and ground state.", "r²SCAN+U can choose the wrong magnetic order, or give one to a crystal that really has none."], "caution": "The crystal's structure or ground state is in some doubt; see the notes after the results.", "values": {"band_gap_eV": 5.13, "gap_type": "indirect, but nearly direct", "valence_top_at": "zone-boundary point k = (0, 0, 1)", "conduction_bottom_at": "Γ", "least_direct_gap_eV": 5.15, "least_direct_gap_at": "Γ", "sizes_of_the_largest_moments_within_atomic_spheres_μB": {"Cr": 2.42}}, "structure": {"cell": {"a": 7.179, "b": 7.221, "c": 10.258}, "sites": [["Rb", "4e", 0, 0.25, 0.6044], ["Mg", "4c", 0.25, 0.25, 0.25], ["Cr", "4a", 0, 0, 0], ["F", "4e", 0, 0.25, 0.3206], ["F", "4e", 0, 0.25, 0.9337], ["F", "16j", 0.1912, 0.0515, 0.122]], "relaxed_in": "r²SCAN+U (U = 1 eV on Cr)", "starting_structure": "a calculated one from the Alexandria database"}, "ground_state": {"method": "r²SCAN+U", "program": "dft", "energy_above_hull_meV_per_atom": 0, "band_gap_eV": 3.36, "magnetic_order": "ferromagnetic", "kind_of_order_is_decided_in_this_method": false}, "notes_on_the_results": {"notes": ["Both edges belong to the majority spin.", "The remaining notes are on the crystal's structure and ground state.", "The magnetic order is undecided, since the lowest states are too close to rank with confidence."]}, "run_times": {"this_property": ["HSE06 single point with band energies (18 atoms, 3×3×3 k-mesh, bands at 8 k-points, spin-polarised): 50 s on 16 vCPUs (Intel Xeon)."]}}